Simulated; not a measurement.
{"formula": "Co2Ni3", "space_group": "C2/m", "property": "plasma frequency and Fermi velocity", "method": {"name": "r²SCAN", "program": "The DFT code and BoltzTraP2 26.3.1", "known_error": "In our tests on 28 metals, its plasma frequencies missed the measured ones by 13% in the median and were mostly too high, most of all in the magnets Fe and FeSn, at 1.7 and 2.6 times the measured."}, "notes": ["BoltzTraP2 interpolated the bands from 1357 irreducible k-points. The sums over the Fermi surface are at 300 K, without spin–orbit coupling. The plasma frequency is Drude's, unscreened. All electrons are taken to have one mean free path λ, which isn't calculated. Correlations that make electrons heavier are left out.", "These are the figures of the magnetic order that is given, and can change much with that order.", "The remaining notes are on the crystal's structure and ground state.", "r²SCAN puts the magnetic metals Cr, Fe and Co too low in energy beside many of their compounds, so one that has been made can seem unstable, most of all where that element is among its competing phases.", "r²SCAN can give a metal moments that are too large, or that the real one lacks, and can choose the wrong order."], "caution": "The crystal's structure or ground state is in some doubt; see the notes after the results.", "structure": {"cell": {"a": 12.399, "b": 2.424, "c": 7.608, "beta": 109.54}, "sites": [["Co", "4i", 0.1929, 0, 0.3607], ["Co", "4i", 0.2902, 0, 0.1424], ["Ni", "4i", 0.0193, 0, 0.7634], ["Ni", "4i", 0.3983, 0, 0.9281], ["Ni", "4i", 0.4023, 0, 0.4623]], "relaxed_in": "r²SCAN", "starting_structure": "a calculated one from the Alexandria database"}, "values": {"plasma_frequency_eV": 5.7, "rms_fermi_velocity_1e5_m_per_s": 3.74, "resistivity_times_mean_free_path_1e-16_ohm_m2": 8.54, "lowest_plasma_frequency_eV": 4.85, "highest_plasma_frequency_eV": 6.75, "resistivity_times_mean_free_path_along_best_axis_1e-16_ohm_m2": 5.54, "resistivity_times_mean_free_path_along_worst_axis_1e-16_ohm_m2": 13.6, "spin_polarisation_of_current_percent": 69}, "ground_state": {"method": "r²SCAN", "program": "dft", "energy_above_hull_meV_per_atom": 110, "magnetic_order": "ferromagnetic"}, "notes_on_the_results": {"notes": ["The plasma frequency is 6.75 eV along b, 5.31 at 2° from c and 4.85 at 2° from the normal to the bc plane, with a root mean square of 5.70.", "The resistivity times λ is 5.54 × 10⁻¹⁶ Ω m² along b, 10.3 at 3° from c and 13.6 at 3° from the normal to the bc plane, with a harmonic mean of 8.54.", "The mean plasma frequency is 5.24 eV for the majority spin and 2.25 eV for the minority spin, which add in squares. In these sums the two spins have 0.14 and 0.82 states per eV and atom, with root-mean-square velocities of 9.04 and 1.59 × 10⁵ m/s. With one relaxation time, the current's spin polarisation is 69%, in favour of the majority spin.", "The remaining notes are on the crystal's structure and ground state.", "Another structure of this formula, one from Alexandria in space group I4/mmm, lies 102 meV per atom below the crystal."]}, "run_times": {"this_property": ["r²SCAN single point with band energies, 9 runs (10 atoms, 875 k-points, spin-polarised): from 84 s (bands at 339 k-points) to 1.9 min (bands at 208 k-points) on 16 vCPUs (Intel Xeon), summing to 15 min.", "BoltzTraP2, band interpolation and Boltzmann transport, 3 runs (10 atoms): from 60 s (23 bands, 208 irreducible k-points) to 83 s (23 bands, 1,357 irreducible k-points) on 4 vCPUs (AMD EPYC), summing to 3.5 min.", "Together these used 4.2 vCPU-hours."]}}